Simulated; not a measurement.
{"formula": "U2W2C3", "space_group": "C2/m", "property": "orbital make-up of the electronic states", "method": {"name": "r²SCAN, with Löwdin's projections of the states", "program": "our DFT code", "known_error": "In our tests on 61 crystals, our DFT code and VASP agreed within 0.05 eV on a centre and 1 point on a share nine times in ten, but another choice of orbitals often changes a share by 10 to 60% of itself, and typically moves a centre by 0.1 eV, or by 0.3 for an early metal's d and 0.7 for a metal's p."}, "notes": ["Our DFT code projects the states on free atoms' orbitals, made orthogonal by Löwdin's method, and our own script averages over energy, so counts and shares are approximate.", "A shell's centre is the mean energy of the middle 80% of its filled states, over all its element's atoms, and its marks are the means around their 10% and 90% points. Its count includes its share of the bonds, so a formally empty shell has one too.", "Energies are from the Fermi level, and states are counted down to −12 eV, or −17 for U 6d, W 5d and C 2p. A shell may have gaps between its marks, so its centre is a mean and needn't be a level. Weight in a distant band can pull a mark far out, and the centre too.", "In reality the 5f states of U are much changed by spin–orbit coupling and by correlation, which are left out, so their figures are only a rough guide.", "Densities of states are of both spins, and are converged to about 5%, except beside narrow peaks and in dips. Those at the Fermi level are averaged over about 0.1 eV, so beside a steep edge they take in its tail.", "The rest of the states lies in shells that aren't named, such as most elements' outer s, or in no orbital, as between the atoms. Most metals' empty p shells aren't projected on, so their neighbours' counts and shares take in part of that weight.", "The d shell of U is wide enough to take in part of the neighbours' states, so its weight in the filled states and at the Fermi level can be too high.", "These states are calculated without spin–orbit coupling, which would split W 5d.", "The remaining notes are on the crystal's structure and ground state.", "A partly filled 5f shell has several states in r²SCAN, and a calculation can end in one that is up to 0.1 eV per atom above the lowest, with another gap and another ranking of the magnetic orders. In our tests, r²SCAN's volumes for metals with moments on uranium ran from 4% too small to 7% too large. In our tests against measurement, r²SCAN bound uranium's carbides too weakly, by 0.05 to 0.3 eV per atom, and most where they have least carbon.", "DFT can miss strong correlation in the 5f bands of uranium, so the real states at the Fermi level may be quite different.", "r²SCAN can give a metal moments that are too large, or that the real one lacks, and can choose the wrong order."], "caution": "The crystal's structure or ground state is in some doubt; see the notes after the results.", "values": {"filled_shells": {"U 6d": {"electrons_per_atom": 2.7, "centre_eV": null, "lower_mark_eV": null, "upper_mark_eV": -0.7}, "U 5f": {"electrons_per_atom": 2.8, "centre_eV": -0.92, "lower_mark_eV": -3.4, "upper_mark_eV": -0.1}, "W 5d": {"electrons_per_atom": 4.6, "centre_eV": -3.34, "lower_mark_eV": null, "upper_mark_eV": -0.7}, "C 2p": {"electrons_per_atom": 3.0, "centre_eV": -3.91, "lower_mark_eV": -5.8, "upper_mark_eV": -1.7}}, "states_at_the_fermi_level_per_eV_per_atom": 0.86, "mean_states_per_eV_per_atom_in_ranges_from_the_fermi_level": {"−1.5 to 0 eV": 0.9, "−0.3 to 0 eV": 0.93, "0 to 0.3 eV": 0.83, "0 to 1.5 eV": 1.15}, "shares_at_the_fermi_level_percent": {"U 5f": 66, "W 5d": 14, "U 6d": 10, "C 2p": 6, "the rest": 4}, "states_at_the_fermi_level_per_eV_per_atom_of_its_element": {"U 6d": 0.29, "U 5f": 2.0, "W 5d": 0.43, "C 2p": 0.12}}, "structure": {"cell": {"a": 11.402, "b": 3.228, "c": 5.637, "beta": 104.27}, "sites": [["U", "4i", 0.397, 0, 0.663], ["W", "4i", 0.1553, 0, 0.8777], ["C", "2a", 0, 0, 0], ["C", "4i", 0.2567, 0, 0.2588]], "relaxed_in": "r²SCAN", "starting_structure": "a calculated one from the Materials Project"}, "ground_state": {"method": "r²SCAN", "program": "our DFT code", "energy_above_hull_meV_per_atom": 129, "magnetic_order": "antiferromagnetic"}, "notes_on_the_results": {"notes": ["Part of U 6d lies far down, among the s bands, which pull its lower mark down to −9.9 eV, and can pull its centre too, which comes out at −3.52 eV, so neither is given as a value.", "Part of W 5d lies far down, among the s bands, which pull its lower mark down to −8.1 eV, so that isn't given as a value.", "Within 1.5 eV of the Fermi level the density of states, per eV and atom and averaged over about 0.1 eV, is highest (1.94) at the upper end of that range. Within 1.5 eV of the Fermi level it is lowest (0.52) at +0.35 eV.", "The remaining notes are on the crystal's structure and ground state.", "The ground state's moments on uranium are the spins alone, without the orbital moments that spin–orbit coupling brings. The real moments on uranium, and their order, may be quite different, and in many such metals they vanish."]}, "run_times": {"this_property": ["Our DFT code, r²SCAN single point with density of states (14 atoms, 308 k-points, 1,440-point k-mesh for the density of states, spin-polarised): 73 s on 16 vCPUs (AMD EPYC)."]}}